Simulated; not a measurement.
{"formula": "Bi6AuO12", "space_group": "R-3", "property": "plasma frequency and Fermi velocity", "method": {"name": "r²SCAN", "program": "The DFT code and BoltzTraP2 26.3.1", "known_error": "In our tests on 28 metals, its plasma frequencies missed the measured ones by 13% in the median and were mostly too high, most of all in the magnets Fe and FeSn, at 1.7 and 2.6 times the measured."}, "notes": ["BoltzTraP2 interpolated the bands from 376 irreducible k-points. The sums over the Fermi surface are at 300 K, without spin–orbit coupling. The plasma frequency is Drude's, unscreened. All electrons are taken to have one mean free path λ, which isn't calculated. Correlations that make electrons heavier are left out.", "These are the figures of the magnetic order that is given, and can change much with that order.", "The remaining notes are on the crystal's structure and ground state.", "Without a U, r²SCAN can turn an insulating oxide or halide with moments into a metal.", "r²SCAN can give a metal moments that are too large, or that the real one lacks, and can choose the wrong order."], "values": {"plasma_frequency_eV": 0.79, "rms_fermi_velocity_1e5_m_per_s": 0.96, "resistivity_times_mean_free_path_1e-16_ohm_m2": 82.0, "lowest_plasma_frequency_eV": 0.76, "highest_plasma_frequency_eV": 0.81, "resistivity_times_mean_free_path_along_best_axis_1e-16_ohm_m2": 79.4, "resistivity_times_mean_free_path_along_worst_axis_1e-16_ohm_m2": 87.8, "spin_polarisation_of_current_percent": -90}, "structure": {"cell": {"a": 10.279, "c": 9.402}, "sites": [["Bi", "18f", 0.0487, 0.2449, 0.6586], ["Au", "3a", 0, 0, 0], ["O", "18f", 0.0392, 0.2058, 0.3895], ["O", "18f", 0.0471, 0.1855, 0.8856]], "relaxed_in": "r²SCAN", "starting_structure": "a calculated one from the Alexandria database"}, "ground_state": {"method": "r²SCAN", "program": "dft", "energy_above_hull_meV_per_atom": 103, "magnetic_order": "ferromagnetic"}, "notes_on_the_results": {"notes": ["The plasma frequency is 0.81 eV in the ab plane and 0.76 along c, with a root mean square of 0.79.", "The resistivity times λ is 79.4 × 10⁻¹⁶ Ω m² in the ab plane and 87.8 along c, with a harmonic mean of 82.0.", "The mean plasma frequency is 0.18 eV for the majority spin and 0.77 eV for the minority spin, which add in squares. In these sums the two spins have 0.05 and 0.35 states per eV and atom, with root-mean-square velocities of 0.59 and 1.00 × 10⁵ m/s. With one relaxation time, the current's spin polarisation is 90%, in favour of the minority spin.", "The remaining notes are on the crystal's structure and ground state.", "The ground state's Fermi level lies about 0.1 eV below a gap of about 1.1 eV, with 1 hole between them for every 19 atoms."]}, "run_times": {"this_property": ["r²SCAN single point with band energies, 5 runs (19 atoms, 325 k-points, spin-polarised): from 20 s (bands at 50 k-points) to 2.2 min (bands at 320 k-points) on 16 vCPUs, summing to 6.8 min.", "BoltzTraP2, band interpolation and Boltzmann transport, 3 runs (19 atoms, 10 bands): from 5 s (138 irreducible k-points) to 7 s (376 irreducible k-points) on 4 vCPUs (AMD EPYC), summing to 18 s.", "Together these used 1.8 vCPU-hours."]}}